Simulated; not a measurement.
{"material": "a (111) superlattice of rock-salt SrO and BaO, with 2 and 1 planes of cations in turn, stress-free", "wanted": "its energy against competing phases", "series": ["a (hkl) superlattice of rock-salt SrO and BaO, with 2 and 1 planes of cations in turn, stress-free: the layers' plane changes", "a (111) superlattice of rock-salt SrO and BaO, stress-free: the number of planes of each changes"], "method": "Plane-wave PAW DFT in VASP 6.6.1 (a patched build, r10), at 0 K and without spin, in a neutral periodic cell, Sr₈Ba₄O₁₂. It has a cutoff of 600 eV, mostly the GW potentials, a correction for Pulay stress, and 9 k-points, moved a quarter of a step off Γ. The learned potential PET-MAD searched for distortions from 34 shaken starts, and PBEsol relaxed its lowest minimum. Each functional relaxed the atoms and the lattice itself, and went on downhill wherever a vibration at Γ was unstable, alone or with a strain, whose stiffness was taken from the learned potential. So only distortions with this cell's period were tried. Each other phase has its own search and relaxations, in a cell and on a k-mesh of its own. HSE06's energies are for the r²SCAN+rVV10 structures, as PBEsol's on a fine k-mesh plus the hybrid's change from it on a coarse one.", "definitions": "A formula unit is that of the undoped host, SrO, with its share of any added or missing atoms. Energies have no zero-point or thermal part, and no surfaces. A cell's framework is the bonds of the cations on Sr's sites, up to 1.3 times each one's mean length. The cell counts as its phase while it keeps most of the ideal framework's bonds, gains few others, and keeps roughly its shape, so it may be tilted, distorted, or rebuilt around a dopant. Coordinations are Hoppe's effective ones. Other compounds of these elements, which weren't tried, may lie lower.", "known_errors": ["Against measurements, where the first method is judged by marks that were set beforehand.", "Whether (Be,Mg)O films grow as rock salt or as wurtzite, in r²SCAN+rVV10, PBEsol, the LDA and HSE06: it's right in 2, 2, 2 and 2 of 2 (mark 100%). That passes.", "No superlattice has a check against measurements.", "No energy of splitting has a check against measurements.", "In four cases, finer k-meshes moved these energies by up to 1.5 meV per formula unit (6% of that difference), and HSE06's by up to 4 meV (1% of that one).", "The learned potential slightly favours polar forms. Of the first 135 cells that were searched again from another seed, two ended lower, by 1 and 4 meV per formula unit. "], "a_formula_unit_could_split_into": {"rock-salt SrO": 0.667, "rock-salt BaO": 0.333}, "its energy over the compounds into which it could split, in meV per formula unit": {"r²SCAN+rVV10": 39.5, "PBEsol": 35.3, "LDA": 37.0, "HSE06": 41.4, "methods_agree_on_the_sign": "yes"}, "each_phase_in_r²SCAN+rVV10": {"rock-salt": {"space_group": "P-3m1", "a_b_c_A": [5.268, 5.268, 5.268], "volume_per_formula_unit_A3": 36.55, "mean_bond_A_and_coordination": {"Sr": [2.596, 6.0], "Ba": [2.714, 6.0]}, "framework's_bonds": {"ideal": 72, "lost": 0, "new": 0}, "largest_shift_from_an_ideal_site_A": 0.13, "HSE06_gap_eV": 4.16}, "rock-salt SrO": {"space_group": "Fm-3m", "a_b_c_A": [5.142, 5.142, 5.142], "volume_per_formula_unit_A3": 33.99, "mean_bond_A_and_coordination": {"Sr": [2.571, 6.0]}, "framework's_bonds": {"ideal": 48, "lost": 0, "new": 0}, "largest_shift_from_an_ideal_site_A": 0.0, "HSE06_gap_eV": 4.81}, "rock-salt BaO": {"space_group": "Fm-3m", "a_b_c_A": [5.521, 5.521, 5.521], "volume_per_formula_unit_A3": 42.08, "mean_bond_A_and_coordination": {"Ba": [2.761, 6.0]}, "framework's_bonds": {"ideal": 48, "lost": 0, "new": 0}, "largest_shift_from_an_ideal_site_A": 0.0, "HSE06_gap_eV": 3.31}}, "run_times": ["a search with the learned potential PET-MAD, 3 runs (16 to 24 atoms): 32 to 47 s each on 16 vCPUs (AMD EPYC, Intel Xeon).", "PBEsol relaxation in VASP, 6 runs (16 to 24 atoms): 122 to 540 s each on 16 vCPUs (AMD EPYC, Intel Xeon).", "PBEsol forces on displaced atoms in VASP, 3 runs (16 to 24 atoms): 356 to 1,152 s each on 16 vCPUs (AMD EPYC).", "r²SCAN+rVV10 relaxation in VASP, 3 runs (16 to 24 atoms): 925 to 1,218 s each on 16 vCPUs (AMD EPYC).", "PBEsol permittivity and Born charges by perturbation theory in VASP, 4 runs (16 to 24 atoms): 752 to 1,070 s each on 16 vCPUs (AMD EPYC).", "r²SCAN+rVV10 forces on displaced atoms in VASP, 4 runs (16 to 24 atoms): 663 to 1,448 s each on 16 vCPUs (AMD EPYC).", "r²SCAN+rVV10 relaxation under constant forces in VASP (24 atoms): 1,207 s on 16 vCPUs (AMD EPYC).", "r²SCAN+rVV10 levels on a fine mesh in VASP (24 atoms): 776 s on 16 vCPUs (Intel Xeon).", "PBEsol relaxation under constant forces in VASP (24 atoms): 240 s on 16 vCPUs (AMD EPYC).", "PBEsol levels on a fine mesh in VASP, 4 runs (16 to 24 atoms): 141 to 481 s each on 16 vCPUs (AMD EPYC, Intel Xeon).", "LDA relaxation in VASP, 3 runs (16 to 24 atoms): 287 to 607 s each on 16 vCPUs (AMD EPYC).", "LDA forces on displaced atoms in VASP, 3 runs (16 to 24 atoms): 158 to 470 s each on 16 vCPUs (AMD EPYC, Intel Xeon).", "LDA permittivity and Born charges by perturbation theory in VASP (24 atoms): 1,231 s on 16 vCPUs (Intel Xeon).", "LDA relaxation under constant forces in VASP (24 atoms): 335 s on 16 vCPUs (AMD EPYC).", "LDA levels on a fine mesh in VASP (24 atoms): 560 s on 16 vCPUs (AMD EPYC).", "HSE06 single point in VASP, 3 runs (16 to 24 atoms): 338 to 1,030 s each on 32 vCPUs (AMD EPYC).", "dielectric-dependent hybrid single point in VASP (24 atoms): 1,092 s on 32 vCPUs (AMD EPYC).", "PBEsol levels corrected by G₀W₀ in VASP (6 atoms): 1,871 s on 32 vCPUs (AMD EPYC)."]}